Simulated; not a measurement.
{"formula": "MgGeSb2", "space_group": "I-42d", "property": "Seebeck coefficient against doping and temperature", "of": {"carriers": "electrons"}, "method": {"name": "Boltzmann equation at a constant relaxation time, on r²SCAN's bands with spin–orbit coupling and without rVV10", "program": "The DFT code and BoltzTraP2 26.3.1", "known_error": "In our tests on 18 doped crystals with gaps under 1 eV in r²SCAN, it missed 76 measured coefficients by 24 μV/K in the median, and nine in ten by under 100."}, "notes": ["Each mass is that of one parabolic band with as many electrons and the same conductivity or Seebeck coefficient. Those are of the electrons alone, and count the undoped crystal's own among them.", "The values without an axis are for grains of all orientations side by side.", "While one sign of carrier conducts, the coefficient depends on how the relaxation time changes with energy, and not on its length. The second set of values has scattering in proportion to the density of states, which in doped crystals missed measurements by more, nearly always falling short, and sometimes had the wrong sign.", "Doping only moves the Fermi level in the static crystal's bands, which is crude at 10²¹ per cm³. Phonon drag and polarons are left out, and whether the crystal can be so doped or so heated isn't calculated.", "The remaining notes are on the crystal's structure and ground state.", "Without spin–orbit coupling, a narrow gap in r²SCAN+rVV10 of a compound of Sb, Te, Hg or Tl can be too wide as well as too narrow.", "With spin–orbit coupling a gap in r²SCAN+rVV10 is usually too narrow, so it needn't be nearer the real one than the gap without."], "caution": "Some of these results are doubtful; see the notes after them.", "values": {"net_doping_per_cm3": [1e+18, 1e+19, 1e+20, 1e+21], "seebeck_coefficient_microvolt_per_K": {"300 K": [-455, -271, -144, -50], "600 K": [-603, -418, -238, -92], "900 K": [-199, -456, -294, -123]}, "seebeck_coefficient_with_scattering_by_density_of_states_microvolt_per_K": {"300 K": [-324, -149, -39, -9], "600 K": [-438, -277, -115, -25], "900 K": [142, -274, -179, -47]}, "seebeck_coefficient_by_axis_microvolt_per_K": {"a": {"300 K": [-456, -271, -142, -50], "600 K": [-603, -416, -237, -92], "900 K": [-221, -458, -294, -124]}, "c": {"300 K": [-454, -272, -149, -50], "600 K": [-603, -421, -241, -92], "900 K": [-158, -452, -295, -121]}}, "conductivity_over_relaxation_time_1e18_per_ohm_m_s": {"300 K": [0.099, 0.96, 8.2, 60], "600 K": [0.077, 0.75, 7.1, 53], "900 K": [0.2, 0.63, 5.8, 45]}, "conductivity_over_relaxation_time_by_axis_1e18_per_ohm_m_s": {"a": {"300 K": [0.1, 0.99, 8.5, 61], "600 K": [0.079, 0.78, 7.2, 53], "900 K": [0.2, 0.64, 5.9, 46]}, "c": {"300 K": [0.092, 0.88, 7.7, 58], "600 K": [0.073, 0.71, 6.7, 51], "900 K": [0.21, 0.6, 5.5, 43]}}, "undoped_seebeck_coefficient_microvolt_per_K": {"300 K": -21, "600 K": -74, "900 K": -51}, "undoped_seebeck_coefficient_with_scattering_by_density_of_states_microvolt_per_K": {"300 K": 585, "600 K": 313, "900 K": 219}, "undoped_seebeck_coefficient_by_axis_microvolt_per_K": {"a": {"300 K": -275, "600 K": -129, "900 K": -73}, "c": {"300 K": 308, "600 K": 21, "900 K": -9}}, "undoped_conductivity_over_relaxation_time_1e18_per_ohm_m_s": {"300 K": 9.6e-06, "600 K": 0.012, "900 K": 0.19}, "undoped_conductivity_over_relaxation_time_by_axis_1e18_per_ohm_m_s": {"a": {"300 K": 8.1e-06, "600 K": 0.012, "900 K": 0.19}, "c": {"300 K": 1.3e-05, "600 K": 0.014, "900 K": 0.2}}, "undoped_carriers_of_each_sign_per_cm3": {"300 K": 47000000000000.0, "600 K": 8.3e+16, "900 K": 1.6e+18}, "fermi_level_above_the_conduction_band_bottom_eV": {"300 K": [-0.06, 0.01, 0.1, 0.26], "600 K": [-0.2, -0.08, 0.05, 0.24], "900 K": [-0.33, -0.21, -0.02, 0.2]}, "conductivity_mass_in_electron_masses": {"300 K": [0.28, 0.29, 0.34, 0.47], "600 K": [0.37, 0.37, 0.4, 0.54], "900 K": [0.47, 0.47, 0.49, 0.63]}, "seebeck_mass_in_electron_masses": {"300 K": [0.74, 0.81, 1.2, 1.7], "600 K": [1.3, 1.3, 1.4, 1.6], "900 K": [1.5, 1.5, 1.5, 1.5]}, "highest_power_factor_over_relaxation_time_1e10_W_per_m_K2_s": {"300 K": 22, "600 K": 54, "900 K": 75}, "doping_at_that_power_factor_per_cm3": {"300 K": 3e+20, "600 K": 4e+20, "900 K": 5e+20}, "seebeck_coefficient_at_that_power_factor_microvolt_per_K": {"300 K": -93, "600 K": -144, "900 K": -169}, "with_a_coefficient_of_at_least_100_microvolt_per_K": {"highest_power_factor_over_relaxation_time_1e10_W_per_m_K2_s": {"300 K": 21}, "doping_at_that_power_factor_per_cm3": {"300 K": 3e+20}, "seebeck_coefficient_at_that_power_factor_microvolt_per_K": {"300 K": -101}}, "gap_of_these_bands_eV": 0.6}, "structure": {"cell": {"a": 6.41, "c": 12.089}, "sites": [["Mg", "4a", 0, 0, 0], ["Ge", "4b", 0, 0, 0.5], ["Sb", "8d", 0.2717, 0.25, 0.125]], "relaxed_in": "r²SCAN+rVV10", "starting_structure": "a calculated one from the Alexandria database"}, "ground_state": {"method": "r²SCAN+rVV10", "program": "dft", "energy_above_hull_meV_per_atom": 94, "magnetic_order": "none"}, "notes_on_the_results": {"notes": ["The undoped crystal's own electrons and holes change the coefficient by 10 μV/K or more up to 10¹⁸ per cm³ at 600 K and up to 10¹⁹ at 900 K, and the second set's often at heavier doping and lower temperature too. Those values hang on the gap, and on giving electrons and holes the same relaxation time. r²SCAN usually makes a gap too narrow. HSE06 gives these bands a gap of 0.87 eV.", "The bands have a gap of 0.60 eV, against a gap of 0.76 eV without spin–orbit coupling.", "Within 0.3 eV of their bottom, the conduction bands have minima at Γ (one valley), at the zone-boundary point k = (0.5, 0.5, 0) (2 valleys, 0.01 eV higher), at the zone-boundary point k = (0, 0, 1) (one valley, shared by 2 bands, 0.09 eV higher) and at the zone-boundary point k = (0.5, 0.5, 0) (2 valleys, 0.11 eV higher). Here k is in the reciprocal axes of the conventional cell. Valleys with a barrier of under 15 meV between them count as one. Where two bands cross, the interpolation can make the crossing look like a valley.", "The sums count the calculated bands' states within 1.2 eV of the band edges, with BoltzTraP2's limit on the Fermi function's argument (fd._FD_XMAX) set to 60. For the second set, our script finds the mean squared velocity at each energy in bins of 0.005 meV, on up to eight randomly shifted k-meshes.", "BoltzTraP2 interpolated the bands from 216 k-points that symmetry leaves distinct, and misses further points near the edges by about 2 meV. As a check, the sums were repeated with those further points in the interpolation, with other random shifts. That changes the given tables of Seebeck coefficients and conductivities by 2% or less, with a coefficient's size taken as at least 86 μV/K and at most 500.", "The undoped values hang on the gap, and the coefficient above all on the assumption that electrons and holes have the same relaxation time. At 300, 600 and 900 K the two sets disagree even in its sign, so the bands alone don't settle it. At 300 and 600 K they hold only for a perfect crystal, since a real one's defects can outnumber so few carriers.", "The highest power factor is sought among the dopings of 10¹⁷ to 10²¹ per cm³ that give the coefficient the carriers' own sign, and leave the Fermi level within 0.5 eV of the gap. At 300 K its coefficient is under 100 μV/K in size, so the carriers' own conduction of heat would leave a poor thermoelectric."]}, "run_times": {"this_property": ["r²SCAN single point, 2 runs (8 atoms): 8 s (36 k-points) and 11 s (147 k-points) on 4 vCPUs (AMD EPYC).", "r²SCAN single point with band energies, 2 runs (8 atoms, 5×5×5 k-mesh): 9 s (bands at 7 k-points) and 21 s (bands at 61 k-points) on 4 vCPUs (AMD EPYC).", "r²SCAN+SOC single point with band energies, 4 runs (8 atoms, 75 k-points): from 12 s (bands at 20 k-points) to 45 s (bands at 114 k-points) on 16 vCPUs (AMD EPYC), summing to 1.8 min.", "BoltzTraP2, band interpolation and Boltzmann transport, 2 runs (8 atoms, 14 bands): 27 s (216 irreducible k-points) and 34 s (252 irreducible k-points) on 4 vCPUs (AMD EPYC).", "BoltzTraP2, band interpolation and search for valleys (8 atoms, 14 bands, 216 irreducible k-points): 10 s on 4 vCPUs (AMD EPYC).", "Together these used 37 vCPU-minutes."]}}